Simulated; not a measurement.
{"formula": "LaAlO3", "space_group": "R-3c", "property": "relaxed structure and ground state", "method": {"name": "LDA", "program": "dft", "in_general": "The crystal is relaxed with density functional theory in a plane-wave PAW code, using LDA, the local density approximation, with spin. DFT starts from a learned potential's guess (PET-MAD or PET-OMat) where that lies near the starting structure, and from the starting structure too where the guess goes far. A few collinear magnetic orders are tried wherever a moment survives, and the relaxation keeps the starting symmetry unless such an order lowers it. All this is at 0 K, for perfectly ordered crystals, without zero-point energy, spin–orbit coupling, a Hubbard U or long-range dispersion forces.", "caveats": ["Its PAW files were made for PBE, and in tests two programs' LDA formation energies typically differed by 0.01 eV per atom, and by 0.02 in oxides."]}, "structure": {"cell": {"a": 5.302, "c": 12.935}, "sites": [["La", "6a", 0, 0, 0.25], ["Al", "6b", 0, 0, 0], ["O", "18e", 0.4691, 0, 0.25]], "relaxed_in": "LDA", "starting_structure": "a measured one from the Crystallography Open Database", "before_relaxation": {"space_group": "R-3c", "cell": {"a": 5.36, "c": 13.086}, "sites": [["La", "6a", 0, 0, 0.25], ["Al", "6b", 0, 0, 0], ["O", "18e", 0.4719, 0, 0.25]]}}, "values": {"volume_Å3_per_atom": 10.5, "density_g_per_cm3": 6.77, "formation_energy_eV_per_atom": -3.711, "band_gap_eV": 3.89, "least_direct_gap_eV": 3.9, "magnetic_order": "none"}, "measured": ["Measured at an unlisted temperature: a = 5.360 Å and c = 13.086 Å (Journal of Physics: Condensed Matter 12, 349, 2000; COD 1521190). The relaxed volume is 3.3% smaller. In the measured cell, the relaxed fractional coordinates put every atom within 0.02 Å of its measured place."], "notes_on_the_results": {"notes": ["Relaxed LaAlO₃: space group R-3c, 10 atoms in the primitive cell, 10.50 Å³ per atom, 6.77 g/cm³", "Neighbours: La has 12 O (3 at 2.49, 6 at 2.65 and 3 at 2.81 Å) [LaO₁₂ cuboctahedron]. Al has 6 O at 1.88 Å [AlO₆ octahedron]. O has 2 Al at 1.88 Å (170° apart) and 4 La (1 at 2.49, 2 at 2.65 and 1 at 2.81 Å). The shortest La–Al distance is 3.23 Å, La–La 3.74 Å and Al–Al 3.74 Å.", "Formation energy: −3.711 eV per atom, from double hcp La (space group P6_3/mmc), fcc Al (space group Fm-3m) and O₂ molecules.", "Magnetism: no moments survive from a start with parallel spins.", "Band gap (LDA): 3.89 eV, indirect, from the zone-boundary point k = (0, 0.5, 1) to Γ. The least direct gap is 3.90 eV, at Γ. Here k is in the reciprocal axes of the conventional cell."]}, "run_times": {"this_calculation": ["LDA single point, 2 runs (10 atoms): 3 s (108 k-points, spin-polarised) and 3 s (7×7×7 k-mesh) on 4 vCPUs (AMD EPYC).", "LDA relaxation (10 atoms, 108 k-points, 7 steps): 4 s on 4 vCPUs (AMD EPYC).", "LDA single point with band energies, 2 runs (10 atoms, 108 k-points): 3 s (bands at 16 k-points) and 4 s (bands at 66 k-points) on 4 vCPUs (AMD EPYC).", "Together these used 68 vCPU-seconds."]}}